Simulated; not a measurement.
{"formula": "Tb4GaSbS9", "space_group": "Aea2", "property": "the gap in a hybrid whose exact exchange follows the crystal's screening at every distance", "method": {"name": "a range-separated dielectric-dependent hybrid, starting from the crystal as relaxed in r²SCAN", "program": "dft", "run_in": "DD-RSH-CAM", "in_general": "DD-RSH-CAM (Chen et al., 2018, Phys. Rev. Materials 2, 073803) has full exact exchange at short range, and at long range a share 1/ε∞, by r²SCAN. Elements beyond Ni bring spin–orbit coupling, except beside some lanthanides. Zero-point motion is omitted. On 37 semiconductors without O or Cu, at measured cells, its mean error was 0.16 eV, and plain HSE06's 0.22. Many oxides' gaps are 0.5 to 1 eV too wide. The DFT code gives the permittivity, the screening and the levels. Our own scripts fit the range, and find the band edges, taking levels between the k-mesh's points from a like hybrid of shorter range.", "caveats": ["Our PAW files hold the 4f electrons of Tb in the core, as those of a trivalent ion, so its 4f moments and levels are left out unless a method treats that shell by name."]}, "notes": ["The DFT code calculated the crystal as relaxed in r²SCAN, with no atom moved, and made its orbitals self-consistent in the dielectric-dependent hybrid DD-RSH-CAM. Here its share of exact exchange falls from 100% at short range to 13.9% at long range, and the rest is PBE's. The share is half way down when two electrons are 0.37 Å apart.", "The 4f electrons of Tb are held in the core, so this is the gap between the other bands, and any 4f level inside it is missed. The hybrid's stated error wasn't measured on such crystals.", "The DFT code can't include spin–orbit coupling with that core, and with Sb present the coupling may narrow the gap, by anything from next to nothing to some tenths of an eV or more."], "values": {"band_gap_by_DD-RSH-CAM_in_eV": 3.35, "excess_of_the_least_direct_gap_over_the_band_gap_by_DD-RSH-CAM_in_eV": 0.04, "electronic_permittivity_by_r²SCAN": 7.19, "inverse_range_of_the_screening_in_Å⁻¹": 1.28}, "structure": {"cell": {"a": 13.535, "b": 13.895, "c": 14.151}, "sites": [["Tb", "8b", 0.0997, 0.1719, 0], ["Tb", "8b", 0.104, 0.1096, 0.4526], ["Tb", "8b", 0.1857, 0.1661, 0.7187], ["Tb", "8b", 0.1878, 0.3904, 0.4916], ["Ga", "8b", 0.0906, 0.3949, 0.2272], ["Sb", "8b", 0.114, 0.4207, 0.7635], ["S", "4a", 0, 0, 0.0078], ["S", "4a", 0, 0, 0.6349], ["S", "8b", 0.0125, 0.1927, 0.8199], ["S", "8b", 0.0694, 0.2538, 0.5751], ["S", "8b", 0.0816, 0.0941, 0.2561], ["S", "8b", 0.0997, 0.4093, 0.9361], ["S", "8b", 0.1886, 0.3011, 0.1324], ["S", "8b", 0.1972, 0.4867, 0.3154], ["S", "8b", 0.2444, 0.2324, 0.3868], ["S", "8b", 0.2466, 0.0579, 0.0711]], "relaxed_in": "r²SCAN", "starting_structure": "a measured one from the Crystallography Open Database"}, "notes_on_the_results": {"notes": ["The share at long range is the inverse of the electronic permittivity, which by perturbation theory in r²SCAN is 7.19, the mean of the principal values 6.80, 7.16 and 7.63.", "The inverse range, μ = 1.28 Å⁻¹, is fitted to the screening, as calculated at 3006 wavevectors in the random-phase approximation on r²SCAN's bands.", "Band gap in DD-RSH-CAM, without spin–orbit coupling: 3.35 eV, indirect, from a point near k = (0.35, 0.03, 0) to Γ. At their nearest, the two edges' k-points lie 0.16 Å⁻¹ apart. The least direct gap is 3.39 eV, at a point near k = (0.28, 0, 0.01). Here k is in the reciprocal axes of the conventional cell."]}, "run_times": {"this_calculation": ["r²SCAN DFPT permittivity and Born charges with their ground state (60 atoms, 16 k-points, 72-point k-mesh for the field's response in a reduced basis): 17 min on 32 vCPUs (AMD EPYC).", "RPA@r²SCAN dielectric matrix at one q-point with its ground state (60 atoms, 1 k-point, 5,551 empty bands, 100 eV screening cutoff): 17 min on 16 vCPUs (AMD EPYC).", "DD-RSH-CAM single point (60 atoms, 4 k-points): 5.5 min on 32 vCPUs (AMD EPYC).", "DD-RSH-CAM's screened stand-in single point with band energies (60 atoms, 4 k-points, bands at 6 k-points): 17 min on 32 vCPUs (AMD EPYC).", "Together these used 26 vCPU-hours."]}}